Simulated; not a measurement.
{"formula": "CsGeBr2F", "space_group": "Cm", "property": "electric field gradients and quadrupole couplings", "method": {"name": "r²SCAN+rVV10", "program": "dft", "known_error": "In our tests on 74 crystals, 83 quadrupole couplings of various elements lay typically 10% from the measured ones, and within 25% four times in five, though small ones can be far off."}, "notes": ["The gradients are for atoms at rest. Vzz is the tensor's principal value of largest size. A coupling is the size of eQVzz/h, for the isotope's tabulated quadrupole moment Q (Stone, IAEA, INDC(NDS)-0833, 2021).", "The remaining notes are on the crystal's structure and ground state.", "The gap of a halide in r²SCAN+rVV10 is typically 25 to 35% too narrow, by our tests."], "structure": {"cell": {"a": 8.199, "b": 8.002, "c": 4.772, "beta": 88.32}, "sites": [["Cs", "2a", 0, 0, 0], ["Ge", "2a", 0.4723, 0, 0.5136], ["Br", "4b", 0.2559, 0.2417, 0.4996], ["F", "2a", 0.4663, 0, 0.8924]], "relaxed_in": "r²SCAN+rVV10", "starting_structure": "a calculated one, made by putting other elements into a structure from the Materials Project or the Crystallography Open Database and relaxing it with the learned potential PET-OMat"}, "values": {"sites": {"Cs": {"Vzz_1e21_V_per_m2": -1.16, "asymmetry": 0.39, "isotope": "133Cs", "quadrupole_coupling_size_MHz": 0.096, "highest_NQR_line_MHz": 0.02}, "Ge": {"Vzz_1e21_V_per_m2": -13.4, "asymmetry": 0.0, "isotope": "73Ge", "quadrupole_coupling_size_MHz": 63.3, "highest_NQR_line_MHz": 10.6}, "Br": {"Vzz_1e21_V_per_m2": 23.4, "asymmetry": 0.12, "Vzz_axis": "towards a neighbouring Ge", "isotope": "79Br", "quadrupole_coupling_size_MHz": 175, "highest_NQR_line_MHz": 87.6}, "F": {"Vzz_1e21_V_per_m2": 10.5, "asymmetry": 0.01}}}, "ground_state": {"method": "r²SCAN+rVV10", "program": "dft", "energy_above_hull_meV_per_atom": 63, "magnetic_order": "none"}, "notes_on_the_results": {"notes": ["Among the atoms of Br, Vzz lies along 2 different directions.", "By Löwdin's projections, Br's p orbital along the axis of Vzz holds 1.61 electrons, and the two across it 1.85 each on average. These counts move charge from anions to cations, so they compare only between sites with like neighbours, and to about 0.03 electron. In our tests such counts followed large changes of a gradient, but not always those of about 10%."]}, "run_times": {"this_property": ["r²SCAN+rVV10 single point with electric field gradients (5 atoms, 250 k-points): 56 s on 4 vCPUs (Intel Xeon).", "r²SCAN+rVV10 single point (5 atoms, 250 k-points): 27 s on 4 vCPUs (Intel Xeon).", "Together these used 5.5 vCPU-minutes."]}}